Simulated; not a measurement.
{"film": "amorphous Ga–Zn oxide (Ga:Zn = 1:1)", "defect": "an oxygen vacancy", "method": "Plane-wave PAW DFT in VASP 6.6.1, with the potentials In_d, Ga_d_GW, Zn, O and H, at 450 eV, in a periodic amorphous cell of about 72 metal atoms, made self-consistent at the one k-point (¼, ¼, ¼). Each run begins with a rough one in PBEsol, which in a charged cell gives a BRMIX warning, as it starts from neutral atoms. Every run is a single point at a structure that r²SCAN relaxed in our DFT code, in a cell that a learned potential had quenched. A defect's structure is a minimum from a search about one site. It needn't be the lowest there, nor its charge the stable one. The cell has one defect for about 100 O, and a uniform background cancels any charge. Its O are matched to the perfect film's by the least movement, which also names any vacant site, and a distance from the defect is from the nearest of that site and its H. r²SCAN and LAK are meta-GGAs, and HSE06 is a screened hybrid. A quadrupole coupling, as NMR sees it, is C_Q = eQV_zz/h, where V_zz is the largest principal value in size of the electric field gradient at the nucleus, with the atoms at rest and no spin. η is that tensor's asymmetry, from 0 to 1, and near 1 the sign of C_Q means little. Q is 2.85783 for ²H, −25.58 for ¹⁷O, 772 for ¹¹⁵In, 107 for ⁷¹Ga and 122 for ⁶⁷Zn, in mb (Pyykkö, Mol. Phys. 116, 1328, 2018), the last good to 8%. The cores are frozen, so their polarisation is left out. The atoms described are any H, any hydroxyl's O, the nearest metal to any H on metal and, where electrons are trapped, the nearby metal or pair of metals whose spheres gain most s electrons in r²SCAN. Beside an H, those must also match the metals that hold the electrons in our DFT code. If that leaves no O or no metal, the most changed one is added, which is that within 4 Å whose 1s level the defect moves most, up or down. In, Ga and Zn count as bonded to O within 2.65, 2.35 and 2.5 Å, and to H within 2.45, 2.2 and 2.25, and H to O within 1.3.", "film's_making": "The film is modelled by 8 cubic, periodic and stoichiometric cells of 162 atoms, with no surface and no hydrogen of their own. A learned potential cooled each from a melt, at 10 K/ps from 1,900 to 700 K, at no pressure. r²SCAN relaxed the cells to zero pressure, though a cube keeps a shear stress of about 1 GPa, and aged them: it put a vacancy (neutral, and +2) or a proton at each O, or a hydride beside each metal atom, relaxed, undid that and relaxed again, and kept any form that was over 0.04 eV lower with no O–O or metal–metal bond. A wider search can still find lower ones. A sputtered or ALD film isn't made so, and its structure may differ.", "known_errors": "Against PySCF's r²SCAN with all electrons in 11 small molecules, the gradients at In, Ga and Zn were on average 10 to 12% too small with the usual potentials, and 2 to 4% with semicore ones, which free the next s and p shells. With either they were about 4% too small at O, and 3% too large at H. In four cells of amorphous InGaZnO₄, semicore potentials raised In's by 10%, Ga's by 9% and Zn's by 4%. No value here is corrected for that. In five defects' cells with the usual potentials, a cutoff of 600 eV or four k-points moved an element's in r²SCAN by under 1% on average. No larger cell was tried, and no second code has repeated a film.", "lab_check": "Against seven measured couplings of Zn, Ga and O in crystalline oxides and hydroxides, r²SCAN's median miss was 20%, which misses our bar of 15%, LAK's 20% and HSE06's 18%. r²SCAN's were 20 to 26% too small at three Ga, 43% at the one Zn, and up to 17% too large at three O. With semicore potentials, which we tried afterwards, its median miss was 18%. We found none at In or H, or in a film.", "series": "Quadrupole couplings: oxygen vacancies in amorphous Ga–Zn oxide (Ga:Zn = 1:1)", "cell": {"name": "cell 7, site 150", "atoms_with_no_defect": "Ga36 Zn36 O90", "side_Å": 12.69, "film's_density_g/cm³": 5.17}, "charge": "+2", "metals_about_the_vacant_site_in_the_perfect_film": "Zn4", "atoms_within_4_Å_of_the_defect_or_described_below,_by_their_numbers_in_this_cell,_xyz_in_Å": "the vacant site: 0.00 0.00 0.00; Zn 68: 2.13 0.81 -0.04; O 159: 0.92 2.17 0.60; Zn 55: 0.39 -1.11 -2.21; O 108: -1.62 -1.08 1.76; Zn 49: -1.16 -2.35 0.48; Zn 36: -0.99 2.34 1.03; O 88: 2.52 -1.10 -0.04; O 147: 0.09 -2.59 -0.94; O 160: -0.92 2.50 -1.43; Ga 0: 1.73 -2.77 -0.08; O 138: -0.13 0.30 -3.32; Ga 20: -3.08 -0.08 1.34; O 107: -3.48 -0.23 -0.44; O 94: -2.69 1.72 1.57; O 111: 1.21 -3.01 1.71; O 148: -1.92 -1.83 -2.55; Ga 32: -0.30 2.07 -3.11; Ga 34: 0.46 3.77 -0.94; O 129: 3.51 1.30 -1.21; O 133: -0.29 2.63 2.97; Ga 3: 1.71 2.86 2.19", "nuclei": [{"nucleus": "¹⁷O of atom 147", "is": "the most changed O within 4 Å", "neighbours_(and_how_many_O_each_metal_has)": "Ga at 1.87 Å (4 O), Zn at 1.90 Å (3 O), Zn at 1.97 Å (4 O), Zn at 2.15 Å (4 O)", "from_the_defect_Å": 2.75, "in_the_perfect_film": "Ga at 1.84 Å (4 O), Zn at 1.99 Å (5 O), Zn at 2.05 Å (4 O), Zn at 2.11 Å (4 O)", "moved_from_there_Å": 0.07, "in_the_perfect_film_in_r²SCAN": {"C_Q_MHz": 2.64, "η": 0.65}, "C_Q_MHz": {"r²SCAN": 1.31, "LAK": 1.11, "HSE06": 1.43}, "η": {"r²SCAN": 0.04, "LAK": 0.01, "HSE06": 0.12}}, {"nucleus": "⁶⁷Zn of atom 55", "is": "the most changed metal within 4 Å", "neighbours": "O at 1.87, 1.95, 1.97 and 2.45 Å; nearest metal Zn at 2.74 Å", "from_the_defect_Å": 2.5, "in_the_perfect_film": "O at 1.93, 1.94, 1.98 and 2.11 Å; nearest metal Zn at 2.72 Å", "moved_from_there_Å": 1.18, "in_the_perfect_film_in_r²SCAN": {"C_Q_MHz": 38.8, "η": 0.29}, "C_Q_MHz": {"r²SCAN": 45.8, "LAK": 46.4, "HSE06": 46.3}, "η": {"r²SCAN": 0.53, "LAK": 0.51, "HSE06": 0.58}}], "other_atoms_within_4_Å": {"columns": "the atom (and its neighbours), its distance from the defect in Å, C_Q in MHz in the perfect film in r²SCAN, the same here in r²SCAN, LAK and HSE06, and η here in r²SCAN", "rows": ["Zn 68 (3 O, was 4 O) 2.27 45.8 50.9 51.7 51.4 0.20", "O 159 (Ga2Zn2) 2.43 -2.97 2.90 2.70 3.03 0.40", "O 108 (GaZn2, was GaZn3) 2.62 -3.52 4.16 3.83 4.34 0.62", "Zn 49 (3 O, was 4 O) 2.66 22.7 43.6 44.3 44.1 0.70", "Zn 36 (5 O, was 4 O) 2.74 -22.1 -29.4 -29.7 -30.8 0.46", "O 88 (GaZn2) 2.75 4.17 5.79 5.42 5.94 0.58", "O 160 (Ga2Zn2) 3.02 -2.23 2.64 2.47 2.77 0.45", "Ga 0 (4 O) 3.27 14.5 -16.6 -16.7 -17.4 0.39", "O 138 (GaZn2) 3.34 -4.25 5.53 5.13 5.68 0.82", "Ga 20 (4 O) 3.36 8.7 -8.6 -8.6 -9.1 0.74", "O 107 (Ga2Zn) 3.52 4.48 5.26 4.82 5.50 0.09", "O 94 (Ga2Zn) 3.56 5.50 5.58 5.25 5.73 0.20", "O 111 (Ga2Zn, was GaZn2) 3.66 3.90 3.92 3.62 4.10 0.35", "O 148 (GaZn3) 3.68 -2.56 -4.26 -4.05 -4.42 0.89", "Ga 32 (4 O) 3.75 -18.7 20.7 20.7 21.7 0.85", "Ga 34 (6 O, was 5 O) 3.91 -18.4 -26.9 -27.2 -28.1 0.25", "O 129 (GaZn2) 3.93 5.18 5.08 4.67 5.30 0.43", "O 133 (Ga3Zn, was Ga3) 3.98 5.23 3.35 3.22 3.45 0.52", "Ga 3 (5 O) 3.98 16.8 12.7 12.7 13.1 0.55"]}, "run_times": ["r²SCAN ground state, with core levels and field gradients, in VASP, 2 runs (161 to 162 atoms): 542 to 645 s each on 16 vCPUs (AMD EPYC).", "LAK ground state, with core levels and field gradients, in VASP (161 atoms): 662 s on 16 vCPUs (AMD EPYC).", "HSE06 ground state, with core levels and field gradients, in VASP (161 atoms): 3,038 s on 16 vCPUs (AMD EPYC)."]}